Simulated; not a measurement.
{"formula": "Pd4CuGaAs", "space_group": "P4/mmm", "property": "relaxed structure and formation energy", "method": {"name": "r²SCAN", "program": "dft", "known_error": "On alloys and other crystals with few anions or none in our tests, it missed measured formation enthalpies by 0.05 eV per atom and volumes by 1.5% on average. Its competing phases and elements may have used any of our builds. Put on one zero, their energies agreed within 0.13 meV per atom in nine of ten, but about one magnetic run in fifty ended in another state."}, "notes": ["A learned potential took the relaxation's first steps, and DFT finished it. No distortion of lower symmetry was looked for, except any that an order of spins or orbitals brings, so the crystal may be unstable against one.", "The hull is built from a list of measured and predicted phases of these elements, in the same method. Most of those were relaxed by a learned potential and then loosely by DFT, which in a few left the potential's cell as it was.", "In our tests the cohesive energies of 22 transition metals missed by 0.4 eV per atom on average, and a compound carries its elements' errors in proportion.", "The states at the Fermi level are averaged over about 0.1 eV.", "Our list of phases has no other structure of this formula, so none was compared."], "structure": {"cell": {"a": 3.978, "c": 6.654}, "sites": [["Pd", "4i", 0, 0.5, 0.263], ["Cu", "1a", 0, 0, 0], ["Ga", "1c", 0.5, 0.5, 0], ["As", "1b", 0, 0, 0.5]], "relaxed_in": "r²SCAN", "before_relaxation": {"source": "a calculated one, made by putting other elements into a structure from the Materials Project or the Crystallography Open Database and relaxing it with the learned potential PET-OMat", "space_group": "P4/mmm", "cell": {"a": 3.99, "c": 6.799}, "sites": [["Pd", "4i", 0, 0.5, 0.2639], ["Cu", "1a", 0, 0, 0], ["Ga", "1c", 0.5, 0.5, 0], ["As", "1b", 0, 0, 0.5]]}}, "values": {"formation_energy_eV_per_atom": -0.422, "energy_above_hull_meV_per_atom": 33, "cohesive_energy_eV_per_atom": 4.14, "band_gap_eV": 0.0, "states_at_fermi_level_per_eV_per_atom": 0.39, "unenhanced_sommerfeld_coefficient_mJ_per_K2_per_mol_of_atoms": 0.91, "density_g_per_cm3": 10.0, "volume_Å3_per_atom": 15.04, "magnetic_order": "none", "dimensions_of_bonding": 3, "is_polar": false, "nearest_neighbours_Å": {"Pd–As": 2.54, "Pd–Cu": 2.65, "Pd–Ga": 2.65}, "neighbours": {"Pd": "2 As at 2.54 Å, 2 Cu at 2.65 Å, 2 Ga at 2.65 Å and 5 Pd (4 at 2.81 and 1 at 3.15 Å)", "Cu": "8 Pd at 2.65 Å and 4 Ga at 2.81 Å [cuboctahedron]", "Ga": "8 Pd at 2.65 Å and 4 Cu at 2.81 Å [cuboctahedron]", "As": "8 Pd at 2.54 Å [AsPd₈ cube]"}, "shortest_distances_of_other_pairs_Å": {"Cu–Cu": 3.98, "Ga–Ga": 3.98}, "lowest_mixture_of_other_formulas": [{"formula": "Pd4GaAs", "space_group": "Pnma", "share_of_atoms": 0.857, "formation_energy_eV_per_atom": -0.532, "structure_is_by_analogy": true}, {"formula": "Cu", "share_of_atoms": 0.143}], "energy_above_that_mixture_meV_per_atom": 33}, "notes_on_the_results": {"notes": ["The formation energy is relative to fcc Pd (ferromagnetic in r²SCAN, unlike the real metal; the moments lower that metal by about 10 meV per Pd atom), fcc Cu, α-Ga and black As (not its usual form).", "No lower state came from starting with parallel spins."]}, "run_times": {"relaxation_and_ground_state": ["r²SCAN single point, 5 runs (7 atoms): from 9 s (294 k-points, light settings) to 16 s (810 k-points) on 4 vCPUs (Intel Xeon), summing to 60 s.", "r²SCAN relaxation (7 atoms, 384 k-points, 5 steps): 21 s on 4 vCPUs (Intel Xeon).", "r²SCAN single point with band energies (7 atoms, 392 k-points, bands at 205 k-points): 14 s on 4 vCPUs (Intel Xeon).", "Together these used 6.3 vCPU-minutes."]}}